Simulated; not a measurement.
{"formula": "Ca2Mg3Zn4", "space_group": "Cmce", "property": "Bader charges", "method": {"name": "r²SCAN, with Bader's analysis of the density", "program": "our DFT code", "known_error": "In our tests on over 100 crystals, our DFT code's and VASP's mean charges of an element differed by 0.01 e in the median, and by about 0.3 e at most, in perchlorates, where our DFT code's match a calculation with all the electrons."}, "notes": ["Sites are numbered by element in the order of the structure's list, and are given only where an element's atoms differ by 0.05 e or more.", "A Bader charge is not an oxidation state: in a salt it's usually smaller, and in an alloy it also counts how the atoms share the space.", "Our own script averages the atoms' charges, and gives any maximum of the density on a bond between two like atoms of a non-metal or metalloid to those atoms.", "Electrons between the atoms, as in an electride, count as an atom's unless the density has a maximum there."], "values": {"mean_charges_e": {"Ca": 1.31, "Mg": 1.29, "Zn": -1.62}, "charges_of_unlike_sites_e": {"Mg1": 1.33, "Mg2": 1.26, "Zn1": -1.24, "Zn2": -2.0}, "mean_basin_volumes_Å3": {"Ca": 15.8, "Mg": 9.7, "Zn": 33.5}}, "structure": {"cell": {"a": 6.096, "b": 17.386, "c": 7.345}, "sites": [["Ca", "8f", 0, 0.097, 0.3981], ["Mg", "4a", 0, 0, 0], ["Mg", "8e", 0.25, 0.259, 0.25], ["Zn", "8e", 0.25, 0.4221, 0.25], ["Zn", "8f", 0, 0.1577, -0.0031]], "relaxed_in": "r²SCAN", "starting_structure": "a calculated one from the Alexandria database"}, "ground_state": {"method": "r²SCAN", "program": "our DFT code", "energy_above_hull_meV_per_atom": 61, "magnetic_order": "none"}, "run_times": {"this_property": ["Our DFT code, r²SCAN single point with Bader charges (18 atoms, 240 k-points): 17 s on 16 vCPUs (AMD EPYC)."]}}